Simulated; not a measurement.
{"formula": "YTa2Fe9", "space_group": "R-3m", "property": "electric field gradients and quadrupole couplings", "method": {"name": "r²SCAN", "program": "dft", "known_error": "In our tests on 74 crystals, none a known magnet or with a U, 83 quadrupole couplings lay typically 10% from the measured ones, but small ones can be far off, and in four salts with nearly degenerate d orbitals Fe's Mössbauer splittings were mostly 1.6 to 3 times too large."}, "notes": ["The gradients are for atoms at rest. Vzz is the tensor's principal value of largest size. A coupling is the size of eQVzz/h, for the isotope's tabulated quadrupole moment Q (Stone, IAEA, INDC(NDS)-0833, 2021). A site's number counts its element's sites in the structure's order.", "Spin–orbit coupling is left out, which can move the gradients at and beside Ta. In our tests it moved some heavy elements' by next to nothing, and Bi's in Bi₂Se₃ by over half.", "At Y, Fe1, Fe2 and Fe3, a coarser mesh of k-points may change the gradient by up to a quarter, or by 0.04 × 10²¹ V/m² where it is small.", "The gradients are those of the magnetic state, whose order, uneven filling of the orbitals or slight distortion can give a site a gradient or an asymmetry that the structure's symmetry forbids. Where it makes a site's atoms differ, the largest is given. An NQR line leaves out the hyperfine field of that order, which would split it.", "The remaining notes are on the crystal's structure and ground state.", "r²SCAN puts the magnetic metals Cr, Fe and Co too low in energy beside many of their compounds, so one that has been made can seem unstable, most of all where that element is among its competing phases.", "r²SCAN can give a metal moments that are too large, or that the real one lacks, and can choose the wrong order."], "structure": {"cell": {"a": 4.933, "c": 23.681}, "sites": [["Y", "3a", 0, 0, 0], ["Ta", "6c", 0, 0, 0.1445], ["Fe", "3b", 0, 0, 0.5], ["Fe", "6c", 0, 0, 0.3333], ["Fe", "18h", 0.1652, 0.8348, 0.2473]], "relaxed_in": "r²SCAN", "starting_structure": "a calculated one from the Alexandria database"}, "values": {"sites": {"Y": {"Vzz_1e21_V_per_m2": 3.99, "asymmetry": 0.0}, "Ta": {"Vzz_1e21_V_per_m2": 4.58, "asymmetry": 0.0, "Vzz_axis": "along c", "isotope": "181Ta", "quadrupole_coupling_size_MHz": 351, "highest_NQR_line_MHz": 75.2}, "Fe1": {"Vzz_1e21_V_per_m2": -5.91, "asymmetry": 0.0}, "Fe2": {"Vzz_1e21_V_per_m2": -6.27, "asymmetry": 0.0}, "Fe3": {"Vzz_1e21_V_per_m2": -5.02, "asymmetry": 0.73}}}, "ground_state": {"method": "r²SCAN", "program": "dft", "energy_above_hull_meV_per_atom": 7, "magnetic_order": "ferrimagnetic"}, "notes_on_the_results": {"notes": ["By Löwdin's projections, Ta's d orbitals hold 4.09 electrons, and dxy + dx²−y² − (dxz + dyz)/2 − dz² is −0.01, with z along the axis of Vzz. These counts move charge from anions to cations, so they compare only between sites with like neighbours, and to about 0.03 electron. A positive imbalance makes Vzz more positive, but uneven p orbitals, which aren't counted, often outweigh it."]}, "run_times": {"this_property": ["r²SCAN single point with electric field gradients, 2 runs (12 atoms, spin-polarised): 22 s (500 k-points) and 48 s (1,323 k-points) on 16 vCPUs (AMD EPYC).", "r²SCAN single point (12 atoms, 500 k-points, spin-polarised): 30 s on 16 vCPUs (AMD EPYC).", "Together these used 27 vCPU-minutes."]}}